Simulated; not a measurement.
{"formula": "Mn(VO)2(PO4)2", "space_group": "P2_1/c", "property": "altermagnetism and spin splitting", "method": {"name": "r²SCAN+U (U = 1.7 eV on Mn and 1 eV on V)", "program": "dft", "known_error": "Its classing of a given order agreed with a second analysis for all 137 antiferromagnets in our tests, so it is as sure as the calculated order and structure."}, "notes": ["The remaining notes are on the crystal's structure and ground state.", "In our tests on oxides, the gap in r²SCAN with a U missed measured ones by 0.5 eV on average, and was about as often too wide as too narrow.", "r²SCAN+U can choose the wrong magnetic order, or give one to a crystal that really has none."], "structure": {"cell": {"a": 6.334, "b": 7.453, "c": 7.42, "beta": 90.17}, "sites": [["Mn", "2a", 0, 0, 0], ["V", "4e", 0.2612, 0.2166, 0.3273], ["P", "4e", 0.2502, 0.6154, 0.1236], ["O", "4e", 0.0556, 0.7411, 0.1235], ["O", "4e", 0.2286, 0.0132, 0.7865], ["O", "4e", 0.2382, 0.1637, 0.1108], ["O", "4e", 0.2596, 0.5087, 0.9488], ["O", "4e", 0.4414, 0.7387, 0.1433]], "relaxed_in": "r²SCAN+U (U = 1.7 eV on Mn and 1 eV on V)", "starting_structure": "a guess, made by putting other elements into another crystal's structure, and relaxing or resizing it with learned potentials"}, "values": {"is_altermagnet": false, "largest_spin_moment_within_a_sphere_μB": 4.15, "best_other_order_less_best_altermagnet_meV_per_magnetic_atom": -18}, "ground_state": {"method": "r²SCAN+U", "program": "dft", "energy_above_hull_meV_per_atom": 0, "magnetic_order": "antiferromagnetic"}, "notes_on_the_results": {"notes": ["In the calculated order, spins are opposed in half of the Mn–V pairs at 2.98 Å and in none at 3.35 Å. The real crystal's pattern can be another.", "It isn't an altermagnet, since a translation takes one spin's atoms to the other's, which makes the two spins' bands the same at every k-point. Of the orders that were searched, the best altermagnet lies 18 meV per Mn or V atom higher. That compares the best order of each sort on the structure and k-points of the search's rougher runs, and so leaves out what each gains by relaxing."]}}